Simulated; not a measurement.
{"formula": "ZrPt4Zn3", "space_group": "Pmma", "property": "electric field gradients and quadrupole couplings", "method": {"name": "r²SCAN", "program": "dft", "known_error": "These runs use's own PAW data, which differ from the ground state's."}, "notes": ["The gradients are for atoms at rest. Vzz is the tensor's principal value of largest size. A coupling is the size of eQVzz/h, for the isotope's tabulated quadrupole moment Q (Stone, IAEA, INDC(NDS)-0833, 2021). A site's number counts its element's sites in the structure's order.", "Spin–orbit coupling is left out, which can move the gradients at and beside Pt. In our tests it moved some heavy elements' by next to nothing, and Bi's in Bi₂Se₃ by over half."], "caution": "Some of these results are doubtful; see the notes after them.", "structure": {"cell": {"a": 9.122, "b": 5.746, "c": 4.676}, "sites": [["Zr", "2a", 0, 0, 0], ["Pt", "4h", 0, 0.259, 0.5], ["Pt", "4k", 0.25, 0.2612, 0.0968], ["Zn", "2b", 0, 0.5, 0], ["Zn", "2e", 0.25, 0, 0.5771], ["Zn", "2f", 0.25, 0.5, 0.5968]], "relaxed_in": "r²SCAN", "starting_structure": "a calculated one from the Alexandria database"}, "values": {"sites": {"Zr": {"Vzz_1e21_V_per_m2": -3.84, "asymmetry": 0.02, "isotope": "91Zr", "quadrupole_coupling_size_MHz": 16.3, "highest_NQR_line_MHz": 4.9}, "Pt1": {"Vzz_1e21_V_per_m2": 17.9, "asymmetry": 0.32, "Vzz_axis": "at 59° to its shortest bond (to Zn)"}, "Pt2": {"Vzz_1e21_V_per_m2": -6.62, "asymmetry": 0.85, "Vzz_axis": "towards a neighbouring Pt"}, "Zn1": {"Vzz_1e21_V_per_m2": -2.54, "asymmetry": 0.04, "isotope": "67Zn", "quadrupole_coupling_size_MHz": 7.5, "highest_NQR_line_MHz": 2.25}, "Zn2": {"Vzz_1e21_V_per_m2": 2.25, "asymmetry": 0.01, "isotope": "67Zn", "quadrupole_coupling_size_MHz": 6.63, "highest_NQR_line_MHz": 1.99}, "Zn3": {"Vzz_1e21_V_per_m2": 1.89, "asymmetry": 0.51, "isotope": "67Zn", "quadrupole_coupling_size_MHz": 5.56, "highest_NQR_line_MHz": 1.6}}}, "ground_state": {"method": "r²SCAN", "program": "dft", "energy_above_hull_meV_per_atom": 27, "magnetic_order": "none"}, "notes_on_the_results": {"notes": ["By Löwdin's projections in the DFT code, Pt1's d orbitals hold 9.17 electrons, and dxy + dx²−y² − (dxz + dyz)/2 − dz² is 0.00, with z along the axis of Vzz; Pt2's d orbitals hold 9.16 electrons, and dxy + dx²−y² − (dxz + dyz)/2 − dz² is +0.05, with z along the axis of Vzz. These counts move charge from anions to cations, so they compare only between sites with like neighbours, and to about 0.03 electron. A positive imbalance makes Vzz more positive, but uneven p orbitals, which aren't counted, often outweigh it.", "The gradient at Pt1 and Pt2 is what is left of large parts that cancel.", "At Zr, Zn1, Zn2 and Zn3, a coarser mesh of k-points may change the gradient by up to a quarter, or by 0.04 × 10²¹ V/m² where it is small.", "We haven't compared a gradient at Pt1 and Pt2 with measurement, so the known error doesn't cover it.", "Where the asymmetry is near 1, Vzz's sign and axis say little."]}, "run_times": {"this_property": ["r²SCAN single point with electric field gradients (16 atoms, 720 k-points): 2.0 min on 4 vCPUs (Intel Xeon).", "r²SCAN single point with electric field gradients on a coarser k-mesh as a check (16 atoms, 378 k-points): 63 s on 4 vCPUs (Intel Xeon).", "r²SCAN single point (16 atoms, 378 k-points): 14 s on 16 vCPUs (AMD EPYC).", "Together these used 16 vCPU-minutes."]}}